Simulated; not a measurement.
{"title": "On LiF(100), BBr₃ hands one Br to one Li atom, and leaves with one of the surface's halogen atoms", "sort": "barrier of a ligand exchange", "process": "A model of a step in thermal atomic layer etching. Materials and reagents are varied systematically, so this pair needn't be a known or workable etch.", "equation": "F* + BBr₃ → Br* + BFBr₂", "notation": "A star marks what is bound to the surface. Each gas is the one written molecule, though some would condense or form dimers, as those of Al and Ga do strongly.", "surface": "LiF(100). The reacting atom is one of the top Li atoms, chosen for its low coordination. It starts with 5 F as neighbours, of which no F is terminal. Only paths that hand the ligand to that atom were searched.", "series": [{"series": "On fluorides and fluorinated surfaces, BBr₃ hands one Br to a metal atom, and leaves with one of the surface's halogen atoms", "what_changes": "the surface", "here": "LiF(100)"}, {"series": "On LiF(100), a reagent hands one Br to one Li atom, and leaves with one of the surface's halogen atoms", "what_changes": "the reagent", "here": "BBr₃"}, {"series": "On LiF(100), BL₃ hands one L to one Li atom, and leaves with one of the surface's halogen atoms", "what_changes": "the ligand L", "here": "Br"}], "method": {"slab": "The slab was cut from the crystal, at r²SCAN+rVV10's lattice, as a stoichiometric and nonpolar one whose ending the learned potential PET-MAD chose. Both its sides were relaxed in r²SCAN+rVV10 before its lowest atoms were held. For this record DFT relaxed all but the 60 held atoms of the slab's 150 (Li₇₅F₇₅), in a periodic cell of 11.58 by 11.58 Å at 118° (1.18 nm²) that is 25 Å high.", "dft": "Plane-wave PAW DFT, with a cutoff of 570 eV (around which the plane waves fade out), the Γ point alone, Gaussian smearing of 0.02 eV and a dipole correction. Each gas is one molecule in a box, at the same cutoff. Structures were converged on r²SCAN+rVV10's own forces, to 0.03 eV/Å unless a doubt says otherwise, by our optimiser, in which a learned potential only chooses the next point. Each energy is then a single point with a search for lower electronic states, magnetic ones included. The values in HSE06-D3(BJ), rev-vdW-DF2, RPBE and ωB97M-V are such single points on r²SCAN+rVV10's structures, and not those methods' own minima or saddles. RPBE has no dispersion term, so can put a state that dispersion binds, as it does a large adsorbed molecule, far too high.", "search": "Paths were searched with the potential PET-MAD (PET-MAD-S 1.6, learned from r²SCAN without spin), with D3(BJ) added. From 48 choices of reacting atoms it relaxed 196 poses with the bonds half made, tried to climb from 15 of them to saddles, and drove the bonds from 20 other starts, and found 23 paths, repeats included. The choices were of these sorts: B goes to a bridging F of the same Li atom; B goes to a bridging F that isn't bonded to that Li atom. 6 of the lowest paths were then tried in DFT. The record gives one that runs downhill from the gas if there is one, and otherwise the lowest, preferring those without side reactions. Each saddle has a negative curvature in DFT, and was followed down on both sides. A lower path, or another reaction altogether, may exist. Any barrier between the gas and the path's start wasn't searched for in DFT. Where a path's products lie above its saddle, it was ranked mostly by their energy in the potential. The potential also searched for deeper bound states, from about 30 starts in which the ligand had already passed.", "zero_point_terms": "They are harmonic, from the vibrations of 14 atoms at and around the reacting bonds, with all the others held.", "warnings": "The optimiser's points go through the program's interface for dynamics, which can warn of a trajectory's energy whenever the search jumps to an unrelated structure. A real change of electronic state at a given structure shows against its single point, and is then listed as a doubt."}, "known_errors": ["This sort missed our check against the temperatures at which chlorosilanes begin to exchange Cl for F on fluoride powders, which tests only an order. Over 14 cases, the path's highest point over the free reagent in r²SCAN+rVV10 put 16 of 22 like pairs (73%) in the measured order, where the mark was 75% and chance gives 50%. No other reagent or sort of surface was tested. Si(CH₃)₄, which doesn't react, lay above SiCl₄ on 5 of the 5 fluorides that have both values, where the mark was 5 of 6. No single step's measured barrier was found.", "A search with twice the effort and another seed led DFT to a highest saddle or a product over 0.1 eV lower in 8 of 28 repeated cases (by up to 1.19 eV), and to another sort of outcome in 3. On bare oxides alone, it found a lower one in 4 of 7. A finer k-mesh changed 14 cases' energies by 0.003 eV on average (0.4% of their mean size), and by at most 0.01.", "Molecules and crystals passed our check of the changes between like cases, against measured or tabulated enthalpies, which include the vibrations that these energies lack. r²SCAN+rVV10's mean errors, with their shares of the enthalpies' mean size, were 0.17 eV (5%) for 19 sublimations of halides, 0.10 eV (9%) for 13 gaseous dimers and adducts, 0.31 eV (33%) for 9 gas reactions that each exchange two to four F for Cl (half of it from InF₃ alone) and 0.33 eV (35%) for 4 reactions that form gaseous acetylacetonates. In the first two groups its values mostly lie above the enthalpies. On r²SCAN+rVV10's structures the four shares were 4, 8, 50 and 52% in HSE06-D3(BJ); 11, 10, 39 and 46% in rev-vdW-DF2; 43, 42, 41 and 53% in RPBE; 4, 5, 35 and 24% in ωB97M-V.", "Energies are electronic ones, extrapolated to no smearing, with no zero-point, thermal or entropy terms and no spin–orbit coupling. They hold for this slab and coverage, and the slab's size wasn't varied for this case."], "doubts": ["Some of these results are doubtful; see the notes after them."], "reacting_bonds": {"site_and_mechanism": "B goes to a bridging F of the same Li atom", "bonds_to_form": ["Br152–Li52", "B151–F122"], "bonds_to_break": ["B151–Br152"], "bonds_free_to_break_or_stay": ["F122–Li52"]}, "outcome": "Two saddles were found on the path. Off this path, a larger rise is the leaving molecule's desorption (with any later settling of the surface), after the exchange, from the most strongly bound state that a separate search found.", "values": [{"quantity": "barrier", "definition": "The energy of saddle 2 less that of intermediate 1. It's the path's largest rise from a minimum to a later saddle. Each method takes its own largest such value, among the sound states that it calculated, so in RPBE it's from the path's start to saddle 1.", "eV": {"r²SCAN+rVV10": 0.49, "HSE06-D3(BJ)": 0.5, "rev-vdW-DF2": 0.45, "RPBE": 0.25, "ωB97M-V": 0.5}, "agreement": "The slab's 4 methods with dispersion span 0.05 eV, or 10% of r²SCAN+rVV10's value.", "zero_point_term_to_add_eV": {"r²SCAN+rVV10": 0.01}}, {"quantity": "saddle's energy from the gas", "definition": "The energy of saddle 1 less that of the reactants apart. It's negative where the saddle lies below the gas's level.", "eV": {"r²SCAN+rVV10": -0.34, "HSE06-D3(BJ)": -0.59, "rev-vdW-DF2": -0.2, "RPBE": 0.52, "ωB97M-V": -0.34}, "agreement": "The slab's 4 methods with dispersion agree on the sign, and span 0.39 eV, or 115% of r²SCAN+rVV10's value. RPBE, without dispersion, has the opposite sign to r²SCAN+rVV10.", "zero_point_term_to_add_eV": {"r²SCAN+rVV10": -0.02}}, {"quantity": "reverse barrier", "definition": "The energy of saddle 1 less that of intermediate 1. It's the largest such rise on the way back from the path's end. Each method takes its own largest such value, among the sound states that it calculated, so in RPBE it's from the path's end to saddle 1.", "eV": {"r²SCAN+rVV10": 0.52, "HSE06-D3(BJ)": 0.59, "rev-vdW-DF2": 0.46, "RPBE": 0.49, "ωB97M-V": 0.55}, "agreement": "The slab's 4 methods with dispersion span 0.13 eV, or 25% of r²SCAN+rVV10's value.", "zero_point_term_to_add_eV": {"r²SCAN+rVV10": -0.04}}, {"quantity": "largest rise", "definition": "Each method's own largest rise from one state to a later one, between the reactants and the products, among the path's states that it calculated. In r²SCAN+rVV10 it's from intermediate 1 to the products apart.", "eV": {"r²SCAN+rVV10": 0.49, "HSE06-D3(BJ)": 0.64, "rev-vdW-DF2": 0.45, "RPBE": 0.52, "ωB97M-V": 0.5}, "agreement": "The slab's 4 methods with dispersion span 0.19 eV, or 39% of r²SCAN+rVV10's value.", "zero_point_term_to_add_eV": {"r²SCAN+rVV10": 0.0}}, {"quantity": "adsorption energy", "definition": "The energy of intermediate 1 less that of the reactants apart. It's negative where the gas binds. That state is a chemically bound adduct, with B151–F122 formed. Only places near the reacting sites were searched.", "eV": {"r²SCAN+rVV10": -0.86, "HSE06-D3(BJ)": -1.18, "rev-vdW-DF2": -0.66, "RPBE": 0.06, "ωB97M-V": -0.89}, "agreement": "The slab's 4 methods with dispersion agree on the sign, and span 0.52 eV, or 60% of r²SCAN+rVV10's value. RPBE, without dispersion, has the opposite sign to r²SCAN+rVV10.", "zero_point_term_to_add_eV": {"r²SCAN+rVV10": 0.02}}, {"quantity": "reaction energy", "definition": "The energy of the products apart less that of the reactants apart. It's negative where the step releases energy. The surface after was relaxed from this path's end, and may not be in its lowest form.", "eV": {"r²SCAN+rVV10": -0.36, "HSE06-D3(BJ)": -0.54, "rev-vdW-DF2": -0.23, "RPBE": -0.14, "ωB97M-V": -0.43}, "agreement": "The slab's 4 methods with dispersion agree on the sign, and span 0.31 eV, or 86% of r²SCAN+rVV10's value. RPBE, without dispersion, has the same sign as r²SCAN+rVV10.", "zero_point_term_to_add_eV": {"r²SCAN+rVV10": 0.02}}, {"quantity": "reaction energy before anything leaves", "definition": "The energy of the path's end less that of the reactants apart.", "eV": {"r²SCAN+rVV10": -0.77, "HSE06-D3(BJ)": -1.07, "rev-vdW-DF2": -0.53, "RPBE": 0.03, "ωB97M-V": -0.83}, "agreement": "The slab's 4 methods with dispersion agree on the sign, and span 0.54 eV, or 70% of r²SCAN+rVV10's value.", "zero_point_term_to_add_eV": {"r²SCAN+rVV10": 0.03}}, {"quantity": "desorption energy of what leaves", "definition": "The energy of the products apart less that of the path's end. It includes the surface's relaxation afterwards, and no barrier to it was searched for.", "eV": {"r²SCAN+rVV10": 0.41, "HSE06-D3(BJ)": 0.53, "rev-vdW-DF2": 0.3, "RPBE": -0.17, "ωB97M-V": 0.39}, "agreement": "The slab's 4 methods with dispersion agree on the sign, and span 0.23 eV, or 56% of r²SCAN+rVV10's value. RPBE, without dispersion, has the opposite sign to r²SCAN+rVV10.", "zero_point_term_to_add_eV": {"r²SCAN+rVV10": -0.01}}, {"quantity": "energy of the deepest bound state that a separate search found", "definition": "From the reactants apart. The potential proposed it, and DFT relaxed it. The way into it wasn't calculated. In it the exchange is done, and the molecule that is to leave is still adsorbed. It has the bonds Li47–Br153 2.80, Li52–Br152 2.53, Li58–Br152 2.52, Li65–Br154 2.81, Li66–F122 1.98, Li74–Br152 2.52, Li75–Br152 2.51, F122–B151 1.37, F130–B151 1.49, B151–Br153 2.01 and B151–Br154 2.01 Å.", "eV": {"r²SCAN+rVV10": -1.26, "HSE06-D3(BJ)": -1.63, "rev-vdW-DF2": -0.89, "RPBE": -0.08, "ωB97M-V": -1.31}, "agreement": "The slab's 4 methods with dispersion agree on the sign, and span 0.74 eV, or 59% of r²SCAN+rVV10's value. RPBE, without dispersion, has the same sign as r²SCAN+rVV10."}, {"quantity": "rise from that state", "definition": "The energy of the leaving gas and the surface after the step, less that state's. It is the leaving molecule's desorption (with any later settling of the surface), after the exchange, from the most strongly bound state that a separate search found. It matters only if the molecule reaches that state. The other values count from the path's own states.", "eV": {"r²SCAN+rVV10": 0.9, "HSE06-D3(BJ)": 1.09, "rev-vdW-DF2": 0.66, "RPBE": -0.06, "ωB97M-V": 0.88}, "agreement": "The slab's 4 methods with dispersion span 0.43 eV, or 48% of r²SCAN+rVV10's value. RPBE, without dispersion, has the opposite sign to r²SCAN+rVV10."}], "rate_constants": {"about": "log₁₀ of rates in s⁻¹ over one saddle at one site, by harmonic transition-state theory. Each takes its method's energies, and r²SCAN+rVV10's quantum vibrations of the atoms that the zero-point terms cover, with those under 50 cm⁻¹ raised to that. The spread is that of the methods with dispersion. It isn't the whole error, since tunnelling, other paths, anharmonic motion and the other atoms' entropy are left out. None is given where a barrier is too low for the theory, or from a molecule that the method binds by under 3kT. They haven't been checked against measurements, and aren't rates of growth or etching.", "tables": [{"of": "From the gas over saddle 1. It's for a free site and an ideal gas at 1 Torr, and holds while adsorbed molecules mostly desorb again. None is given where they would mostly fill the site.", "rates": [{"celsius": 150, "log10_per_second": {"r²SCAN+rVV10": 4.5, "HSE06-D3(BJ)": null, "rev-vdW-DF2": 2.9, "RPBE": -5.7, "ωB97M-V": null}}, {"celsius": 250, "log10_per_second": {"r²SCAN+rVV10": 3.9, "HSE06-D3(BJ)": null, "rev-vdW-DF2": 2.6, "RPBE": -4.3, "ωB97M-V": 4.0}}, {"celsius": 350, "log10_per_second": {"r²SCAN+rVV10": 3.5, "HSE06-D3(BJ)": null, "rev-vdW-DF2": 2.5, "RPBE": -3.4, "ωB97M-V": 3.6}}]}, {"of": "From intermediate 1 over saddle 2. The molecule can desorb instead, so this doesn't rank gases by how readily they react.", "rates": [{"celsius": 150, "log10_per_second": {"r²SCAN+rVV10": 6.4, "HSE06-D3(BJ)": 6.3, "rev-vdW-DF2": 7.0, "RPBE": null, "ωB97M-V": 6.3}, "spread_in_decades": 0.7}, {"celsius": 250, "log10_per_second": {"r²SCAN+rVV10": 7.6, "HSE06-D3(BJ)": 7.5, "rev-vdW-DF2": 8.0, "RPBE": null, "ωB97M-V": 7.5}, "spread_in_decades": 0.5}, {"celsius": 350, "log10_per_second": {"r²SCAN+rVV10": 8.4, "HSE06-D3(BJ)": 8.3, "rev-vdW-DF2": 8.7, "RPBE": null, "ωB97M-V": 8.3}, "spread_in_decades": 0.4}]}, {"of": "Backwards from intermediate 1 over saddle 1. The molecule can desorb instead, so this doesn't rank gases by how readily they react.", "rates": [{"celsius": 150, "log10_per_second": {"r²SCAN+rVV10": 7.0, "HSE06-D3(BJ)": 6.2, "rev-vdW-DF2": 7.9, "RPBE": null, "ωB97M-V": 6.7}, "spread_in_decades": 1.7}, {"celsius": 250, "log10_per_second": {"r²SCAN+rVV10": 8.2, "HSE06-D3(BJ)": 7.5, "rev-vdW-DF2": 8.9, "RPBE": null, "ωB97M-V": 7.9}, "spread_in_decades": 1.4}, {"celsius": 350, "log10_per_second": {"r²SCAN+rVV10": 9.0, "HSE06-D3(BJ)": 8.4, "rev-vdW-DF2": 9.6, "RPBE": null, "ωB97M-V": 8.8}, "spread_in_decades": 1.2}]}]}, "notes": ["Where two minima follow each other on the path, the saddle between them wasn't located. They can differ in conformation or in bonding.", "The potential also found a route to the products apart with no saddle, whose top it puts at -0.5 eV, so the gas may be able to leave without crossing this one."], "states": {"about": "All of these are r²SCAN+rVV10's, unless a key names another method. An atom's number is its place in the cell, and a bonded neighbour is any atom within about 1.3 times the sum of the covalent radii, which at a saddle can be a mere contact. Energies count from the surface before the step, with any arriving gas far away. An imaginary wavenumber is from DFT's curvature along a direction that the optimiser's model gave, so its size is a lower limit. Stiff vibrations are the harmonic ones above 1300 cm⁻¹, of the atoms around the reacting bonds alone. A slab's gap and edges are those of the whole thin slab at its k-points, surface states and underside included, so they aren't the material's own. Where a molecule has no bound empty level, its LUMO is a state of its box. The dipole is the whole cell's, and is positive where its positive end is on top. A bond is called parted once it's over a fifth longer than at first, so its atoms can still be bonded neighbours.", "in_order": [{"state": "the surface before the step", "is": "a minimum", "lengths_Å": {"F122–Li52": 1.99}, "bonded_neighbours_Å": {"Li52": "F110 1.95, F129 1.99, F124 1.99, F122 1.99, F123 1.99", "F122": "Li75 1.98, Li58 1.99, Li52 1.99, Li74 1.99, Li50 2.00"}, "bader_charges_e": {"Li52": 0.92, "F122": -0.91}, "gap_eV": {"r²SCAN+rVV10": 7.77, "HSE06-D3(BJ)": 8.75}, "band_edges_from_the_vacuum_eV": {"r²SCAN+rVV10": {"highest_filled": -8.18, "lowest_empty": -0.41}, "HSE06-D3(BJ)": {"highest_filled": -9.27, "lowest_empty": -0.53}}, "dipole_e_Å": -0.02}, {"state": "the arriving gas", "is": "a molecule of BBr₃", "lengths_Å": {"B151–Br152": 1.9}, "bonded_neighbours_Å": {"B151": "Br154 1.90, Br152 1.90, Br153 1.90", "Br152": "B151 1.90"}, "bader_charges_e": {"B151": 1.73, "Br152": -0.58}, "homo_lumo_gap_eV": {"r²SCAN+rVV10": 4.63, "HSE06-D3(BJ)": 5.41}}, {"state": "the path's start", "is": "a minimum", "energy_eV": -0.43, "lengths_Å": {"Br152–Li52": 2.99, "B151–F122": 3.0, "B151–Br152": 1.9, "F122–Li52": 2.0}, "bonded_neighbours_Å": {"Li52": "F110 1.95, F123 1.98, F124 1.99, F129 1.99, F122 2.00, Br152 2.99", "F122": "Li52 2.00, Li58 2.00, Li74 2.00, Li75 2.01, Li50 2.03", "B151": "Br154 1.90, Br153 1.90, Br152 1.90", "Br152": "B151 1.90, Li52 2.99"}, "bader_charges_e": {"Li52": 0.91, "F122": -0.91, "B151": 1.74, "Br152": -0.58, "sum over the atoms from the gas": 0.01}, "gap_eV": {"r²SCAN+rVV10": 4.68, "HSE06-D3(BJ)": 5.48}, "dipole_e_Å": 0.02}, {"state": "saddle 1", "is": "a saddle", "energy_eV": -0.34, "lengths_Å": {"Br152–Li52": 2.76, "B151–F122": 2.24, "B151–Br152": 1.92, "F122–Li52": 2.05}, "angles_deg": {"B151–Br152–Li52": 83, "F122–Li52–Br152": 82, "Br152–B151–F122": 100, "Li52–F122–B151": 95}, "imaginary_wavenumber_per_cm": 215, "bonded_neighbours_Å": {"Li52": "F123 1.95, F110 1.96, F129 2.00, F124 2.00, F122 2.05, Br152 2.76", "F122": "Li52 2.05, Li58 2.06, Li74 2.07, Li75 2.09, Li50 2.41", "B151": "Br154 1.92, Br153 1.92, Br152 1.92", "Br152": "B151 1.92, Li52 2.76"}, "bader_charges_e": {"Li52": 0.91, "F122": -0.88, "B151": 1.73, "Br152": -0.59}, "gap_eV": {"r²SCAN+rVV10": 5.09, "HSE06-D3(BJ)": 5.89}, "dipole_e_Å": -0.27, "other_bonds_since_the_reactants": "Li58–Br153 and Li74–Br154 formed, and Li50–F122 parted"}, {"state": "intermediate 1", "is": "a minimum", "energy_eV": -0.86, "lengths_Å": {"Br152–Li52": 2.68, "B151–F122": 1.47, "B151–Br152": 2.01, "F122–Li52": 2.19}, "bonded_neighbours_Å": {"Li52": "F123 1.86, F124 2.00, F129 2.01, F110 2.03, F122 2.19, Br152 2.68", "F122": "B151 1.47, Li52 2.19, Li58 2.27, Li74 2.27, Li75 2.39", "B151": "F122 1.47, Br153 2.00, Br154 2.01, Br152 2.01", "Br152": "B151 2.01, Li52 2.68"}, "bader_charges_e": {"Li52": 0.91, "F122": -0.91, "B151": 1.8, "Br152": -0.6}, "gap_eV": {"r²SCAN+rVV10": 5.39, "HSE06-D3(BJ)": 5.8}, "dipole_e_Å": -0.81, "other_bonds_since_the_reactants": "Li58–Br153 and Li74–Br154 formed, and Li50–F122 and Li75–F122 parted"}, {"state": "intermediate 2", "is": "a minimum", "energy_eV": -0.86, "lengths_Å": {"Br152–Li52": 2.83, "B151–F122": 1.47, "B151–Br152": 2.01, "F122–Li52": 2.28}, "other_bonds_since_the_reactants": "Li74–Br154 and Li75–Br153 formed, and Li50–F122 and Li58–F122 parted"}, {"state": "saddle 2", "is": "a saddle", "energy_eV": -0.37, "lengths_Å": {"Br152–Li52": 2.69, "B151–F122": 1.39, "B151–Br152": 2.07, "F122–Li52": 3.84}, "angles_deg": {"B151–Br152–Li52": 109, "F122–Li52–Br152": 46, "Br152–B151–F122": 104, "Li52–F122–B151": 82}, "imaginary_wavenumber_per_cm": 45, "bonded_neighbours_Å": {"Li52": "F123 1.83, F124 1.97, F129 2.01, F110 2.09, Br152 2.69", "F122": "B151 1.39, Li75 1.87", "B151": "F122 1.39, Br153 1.97, Br154 2.04, Br152 2.07", "Br152": "B151 2.07, Li52 2.69"}, "bader_charges_e": {"Li52": 0.91, "F122": -0.9, "B151": 1.84, "Br152": -0.63}, "gap_eV": {"r²SCAN+rVV10": 4.99, "HSE06-D3(BJ)": 5.4}, "dipole_e_Å": -1.1, "other_bonds_since_the_reactants": "Li74–Br154 formed, and Li50–F122, Li58–F122 and Li74–F122 parted"}, {"state": "the path's end", "is": "a minimum", "energy_eV": -0.77, "lengths_Å": {"Br152–Li52": 2.58, "B151–F122": 1.32, "B151–Br152": 3.84, "F122–Li52": 6.53}, "bonded_neighbours_Å": {"Li52": "F123 1.87, F110 2.02, F124 2.02, F129 2.03, Br152 2.58", "F122": "B151 1.32, Li70 2.27", "B151": "F122 1.32, Br153 1.89, Br154 1.91", "Br152": "Li74 2.56, Li75 2.56, Li58 2.57, Li52 2.58"}, "bader_charges_e": {"Li52": 0.91, "F122": -0.86, "B151": 2.03, "Br152": -0.87}, "gap_eV": {"r²SCAN+rVV10": 4.81, "HSE06-D3(BJ)": 5.6}, "dipole_e_Å": -0.31, "other_bonds_since_the_reactants": "Li58–Br152, Li70–F122, Li71–Br154, Li74–Br152 and Li75–Br152 formed, and Li50–F122, Li58–F122, Li74–F122 and Li75–F122 parted"}, {"state": "the surface after the step", "is": "a minimum", "lengths_Å": {"Br152–Li52": 2.55}, "bonded_neighbours_Å": {"Li52": "F123 1.87, F110 2.02, F124 2.03, F129 2.04, Br152 2.55", "Br152": "Li74 2.54, Li58 2.55, Li52 2.55, Li75 2.55"}, "bader_charges_e": {"Li52": 0.91, "Br152": -0.87}, "gap_eV": {"r²SCAN+rVV10": 5.95, "HSE06-D3(BJ)": 6.4}, "band_edges_from_the_vacuum_eV": {"r²SCAN+rVV10": {"highest_filled": -6.97, "lowest_empty": -1.01}, "HSE06-D3(BJ)": {"highest_filled": -7.53, "lowest_empty": -1.12}}, "dipole_e_Å": -0.41, "other_bonds_since_the_reactants": "Li58–Br152, Li74–Br152 and Li75–Br152 formed"}, {"state": "the leaving gas", "is": "a molecule of BBr₂F", "lengths_Å": {"B151–F122": 1.31}, "stiff_vibrations_per_cm": [1314], "bonded_neighbours_Å": {"F122": "B151 1.31", "B151": "F122 1.31, Br154 1.90, Br153 1.90"}, "bader_charges_e": {"F122": -0.84, "B151": 2.03}, "homo_lumo_gap_eV": {"r²SCAN+rVV10": 5.67, "HSE06-D3(BJ)": 6.46}}]}, "structures": {"about": "Positions in Å of the reacting groups and the atoms that hold them, with the vacuum along +z. The minima and saddles are r²SCAN+rVV10's. The slab is periodic in its plane, so two bonded atoms may be printed a cell apart.", "the path's start": "Li50 6.81 7.49 12.00; Li52 5.78 5.78 13.93; Li58 5.10 8.52 13.94; Li70 10.56 9.88 13.93; Li71 11.25 7.16 13.92; Li74 8.53 6.47 13.94; Li75 7.84 9.21 13.94; F110 5.79 5.79 11.98; F122 6.81 7.49 14.03; F123 4.76 4.08 13.98; F124 7.50 4.77 13.98; F129 4.08 6.81 13.98; B151 6.57 7.16 17.00; Br152 5.64 5.50 16.91; Br153 5.58 8.78 17.09; Br154 8.46 7.18 17.08", "saddle 1": "Li50 6.81 7.49 11.92; Li52 5.76 5.74 13.97; Li58 5.07 8.54 13.99; Li70 10.57 9.88 13.93; Li71 11.25 7.16 13.92; Li74 8.56 6.45 13.99; Li75 7.86 9.24 13.97; F110 5.80 5.81 12.00; F122 6.80 7.47 14.34; F123 4.76 4.07 13.96; F124 7.51 4.76 13.96; F129 4.08 6.82 13.96; B151 6.68 7.30 16.56; Br152 5.72 5.65 16.72; Br153 5.71 8.93 16.86; Br154 8.57 7.27 16.88", "saddle 2": "Li50 6.82 7.49 11.82; Li52 5.68 5.61 14.10; Li58 4.92 8.61 14.06; Li70 10.59 9.87 13.95; Li71 11.27 7.16 13.96; Li74 8.76 6.36 14.13; Li75 7.96 9.38 14.03; F110 5.81 5.83 12.03; F122 7.53 8.58 15.68; F123 4.74 4.05 13.99; F124 7.48 4.84 13.99; F129 4.08 6.83 13.92; B151 7.44 7.78 16.81; Br152 5.68 6.72 16.55; Br153 7.38 8.87 18.45; Br154 9.00 6.48 16.80", "the path's end": "Li50 6.81 7.49 11.86; Li52 5.72 5.66 14.05; Li58 4.98 8.60 14.04; Li70 10.59 9.88 13.98; Li71 11.27 7.17 13.95; Li74 8.65 6.39 14.03; Li75 7.91 9.34 14.01; F110 5.81 5.82 12.04; F122 10.33 9.73 16.23; F123 4.75 4.06 13.99; F124 7.51 4.72 13.96; F129 4.05 6.80 13.96; B151 10.06 8.79 17.10; Br152 6.84 7.51 15.45; Br153 8.89 9.16 18.54; Br154 10.94 7.10 16.92", "the deeper bound state": "Li47 4.32 11.13 14.05; Li52 5.71 5.66 14.05; Li58 4.98 8.58 14.06; Li65 6.55 14.81 14.06; Li66 7.32 11.86 14.02; Li74 8.65 6.42 14.04; Li75 7.93 9.31 14.05; F110 5.80 5.82 12.02; F122 6.96 12.05 15.96; F123 4.75 4.06 13.98; F124 7.48 4.72 13.94; F129 4.04 6.80 13.94; F130 5.44 12.98 14.55; B151 5.79 12.76 15.98; Br152 6.82 7.50 15.40; Br153 4.30 11.69 16.80; Br154 6.04 14.57 16.81"}, "notes_on_the_results": {"doubts": ["At saddle 2 none of the step's own bonds is clearly forming or breaking: each is either well beyond a bond's length or little changed by the unstable mode, in which F122 moves most. So it's either a very loose saddle or that of another motion on the way, such as a group's turning. Values that rest on it are this path's, and a better path may lie lower."]}, "run_times": ["search for a molecule's low forms with the learned potential OrbMol-v2, 2 runs (4 atoms): 11 to 13 s each on 8 vCPUs (AMD EPYC).", "search for the step's paths with the learned potential PET-MAD and D3(BJ) (154 atoms): 4,304 s on 16 vCPUs (AMD EPYC).", "r²SCAN+rVV10 relaxation, with the learned potential PET-MAD choosing the steps, 8 runs (150 to 154 atoms): 24 to 91 s each on 16 vCPUs (AMD EPYC, Intel Xeon).", "r²SCAN+rVV10 single point, with a search for lower electronic states, 14 runs (150 to 154 atoms): 33 to 171 s each on 16 vCPUs (AMD EPYC, AMD EPYC 9755, Intel Xeon, Intel Xeon 6975P-C, Intel Xeon Platinum 8124M).", "r²SCAN+rVV10 relaxation of a molecule in the DFT code, with the learned potential PET-MAD choosing the steps, 3 runs (4 atoms): 14 to 41 s each on 8 vCPUs (AMD EPYC).", "r²SCAN+rVV10 single point of a molecule in the DFT code, with a search for lower electronic states, 5 runs (4 atoms): 17 to 60 s each on 8 vCPUs (AMD EPYC).", "r²SCAN+rVV10 search for saddles and their ends in the DFT code, with the learned potential PET-MAD choosing the steps (154 atoms): 1,940 s on 16 vCPUs (AMD EPYC).", "rev-vdW-DF2 single point of a molecule in the DFT code, with a search for lower electronic states, 4 runs (4 atoms): 18 to 47 s each on 8 vCPUs (AMD EPYC, Intel Xeon).", "RPBE single point of a molecule in the DFT code, with a search for lower electronic states, 4 runs (4 atoms): 6 to 20 s each on 8 vCPUs (AMD EPYC).", "HSE06-D3(BJ) single point of a molecule in the DFT code, with a search for lower electronic states, 3 runs (4 atoms): 19 to 46 s each on 8 vCPUs (AMD EPYC, Intel Xeon).", "ωB97M-V single point of a molecule in the DFT code, with a search for lower electronic states, 3 runs (4 atoms): 42 to 163 s each on 8 vCPUs (AMD EPYC).", "rev-vdW-DF2 single point, with a search for lower electronic states, 4 runs (150 to 154 atoms): 28 to 48 s each on 16 vCPUs (AMD EPYC).", "RPBE single point, with a search for lower electronic states, 4 runs (150 to 154 atoms): 17 to 51 s each on 16 vCPUs (AMD EPYC, AMD EPYC 9755, Intel Xeon).", "HSE06-D3(BJ) single point, with a search for lower electronic states, 2 runs (150 to 154 atoms): 15 to 16 s each on one H100.", "ωB97M-V single point, with a search for lower electronic states, 2 runs (150 to 154 atoms): 19 to 23 s each on one H100.", "rev-vdW-DF2 single points on 6 structures in the DFT code, with a search for lower electronic states (154 atoms): 265 s on 16 vCPUs (Intel Xeon 6975P-C).", "RPBE single points on 6 structures in the DFT code, with a search for lower electronic states (154 atoms): 374 s on 16 vCPUs (Intel Xeon Platinum 8124M).", "HSE06-D3(BJ) single points on 6 structures in the DFT code, with a search for lower electronic states (154 atoms): 84 s on one H100.", "ωB97M-V single points on 6 structures in the DFT code, with a search for lower electronic states (154 atoms): 140 s on one H100.", "r²SCAN+rVV10 force constants by finite differences in the DFT code, 7 runs (150 to 154 atoms): 514 to 1,326 s each on 16 vCPUs (AMD EPYC, AMD EPYC 9755, Intel Xeon).", "r²SCAN+rVV10 force constants by finite differences in the DFT code, 2 runs (4 atoms): 67 to 142 s each on 8 vCPUs (AMD EPYC).", "search for bound states with the learned potential PET-MAD and D3(BJ) (154 atoms): 328 s on 16 vCPUs (AMD EPYC).", "HSE06-D3(BJ) single point, with a search for lower electronic states (150 atoms): 21 s on one H200.", "ωB97M-V single point, with a search for lower electronic states (150 atoms): 25 s on one H200.", "search for low forms with the learned potential PET-MAD and D3(BJ) (150 atoms): 1,631 s on 16 vCPUs (AMD EPYC).", "HSE06-D3(BJ) single point, with a search for lower electronic states (150 atoms): 216 s on 16 vCPUs (Intel Xeon).", "ωB97M-V single point, with a search for lower electronic states (150 atoms): 703 s on 16 vCPUs (Intel Xeon).", "r²SCAN+rVV10 relaxation of a molecule in the DFT code, with the learned potential OrbMol-v2 choosing the steps, 2 runs (4 atoms): 14 to 15 s each on 16 vCPUs (AMD EPYC).", "HSE06-D3(BJ) single point of a molecule in the DFT code, with a search for lower electronic states (4 atoms): 11 s on one H200.", "ωB97M-V single point of a molecule in the DFT code, with a search for lower electronic states (4 atoms): 12 s on one H200."]}